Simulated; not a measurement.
{"formula": "CsAu", "space_group": "Pm-3m", "property": "the gap, split-off energies, and Rashba and valley splittings of an insulator", "method": {"name": "a study of the band edges with spin–orbit coupling, starting from the crystal as relaxed in r²SCAN", "program": "dft", "settings": {"functional": "r2SCAN"}, "run_in": "r²SCAN with spin–orbit coupling", "as_run": ["The DFT code calculated the crystal again in r²SCAN with spin–orbit coupling, self-consistently and with no atom moved."], "in_general": "The DFT code finds the band edges self-consistently with spin–orbit coupling, on the ground state's structure. A Rashba or other linear coefficient is half the slope at which the spins' branches part, from where time reversal joins them. In r²SCAN, split-off energies lie typically 5% under the measurements in Carrier and Wei (arXiv:cond-mat/0403409). One giant Rashba splitting matches Sakano's photoemission (arXiv:1205.3005). The gaps are too narrow. The DFT code gives the levels and spins. Our own scripts take their differences and slopes, and take the crystal field out of a split-off energy by Hopfield's model."}, "notes": ["The DFT code calculated the crystal again in r²SCAN with spin–orbit coupling, self-consistently and with no atom moved.", "The crystal has an inversion, which with time reversal keeps every level twofold, so no band's spins are split."], "structure": {"cell": {"a": 4.274}, "sites": [["Cs", "1a", 0, 0, 0], ["Au", "1b", 0.5, 0.5, 0.5]], "relaxed_in": "r²SCAN", "starting_structure": "a measured one from the Crystallography Open Database"}, "values": {"band_gap_with_spin–orbit_coupling_in_r²SCAN_in_eV": 1.28, "split-off_energy_of_the_valence_edge_in_r²SCAN_in_eV": null, "spin_splitting_at_the_valence_edge_in_r²SCAN_in_meV": 0, "linear_coefficient_of_the_valence_edge's_spin_splitting_in_r²SCAN_in_eV_Å": 0, "share_of_Rashba's_pattern_in_the_valence_edge's_spins_in_r²SCAN_in_%": 0, "share_of_the_valence_edge's_spins_on_one_axis_in_r²SCAN_in_%": null, "overall_share_of_the_valence_edge's_spins_on_one_axis_in_r²SCAN_in_%": null, "split-off_energy_of_the_conduction_edge_in_r²SCAN_in_eV": null, "spin_splitting_at_the_conduction_edge_in_r²SCAN_in_meV": 0, "linear_coefficient_of_the_conduction_edge's_spin_splitting_in_r²SCAN_in_eV_Å": 0, "share_of_Rashba's_pattern_in_the_conduction_edge's_spins_in_r²SCAN_in_%": 0, "share_of_the_conduction_edge's_spins_on_one_axis_in_r²SCAN_in_%": null, "overall_share_of_the_conduction_edge's_spins_on_one_axis_in_r²SCAN_in_%": null, "valley_splitting_of_the_valence_edge_in_r²SCAN_in_meV": 0}, "notes_on_the_results": {"notes": ["Band gap with the coupling: 1.28 eV, indirect, from R to X, against 1.32 eV without it.", "Without the coupling, neither edge is a threefold level that lies clear of the other bands, so no split-off energy is given."]}, "run_times": {"this_calculation": ["r²SCAN+SOC single point with band energies (2 atoms, 108 k-points, with a search for the band edges over many further k-points): 9 s on 4 vCPUs (AMD EPYC)."]}}